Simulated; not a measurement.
{"formula": "LiZn2V3O8", "space_group": "C2/c", "property": "magnetic ground state among collinear orders", "method": {"name": "r²SCAN+U (U = 1 eV on V)", "program": "dft", "known_error": "On oxides and halides with a U in our tests, it told rightly whether a magnet has a net moment or is an antiferromagnet in 158 of 184, missed measured ordered moments by 0.3 μB on average, and gave an order to 10 of 11 that really have none. Its competing phases and elements may have used any of our builds. Put on one zero, their energies agreed within 0.13 meV per atom in nine of ten, but about one magnetic run in fifty ended in another state."}, "notes": ["The moments are spins alone, and a site's is that within a sphere whose radius is about 0.4 of its atom's shortest bond.", "A label such as V2 counts that element's sites, in the structure's order.", "In our tests on oxides, the gap in r²SCAN with a U missed measured ones by 0.5 eV on average, and was about as often too wide as too narrow."], "caution": "Some of these results are doubtful; see the notes after them.", "values": {"magnetic_order": "antiferromagnetic", "kind_of_order_is_decided_in_this_method": false, "net_moment_μB_per_formula_unit": 0.0, "site_moments_μB": {"V2": [0.83, -0.83], "V1": [1.4, -1.4], "O2": [0.04, -0.04]}, "list_of_orders": [{"order": "spins opposed in none of the V1–V2 pairs at 2.86 Å, none at 2.93 Å, half of the V2–V2 pairs at 2.96 Å and all of the V1–V2 pairs at 2.97 Å", "energy_meV_per_magnetic_atom": -2.0}, {"order": "spins opposed in none of the V1–V2 pairs at 2.86 Å, half at 2.93 Å, half of the V2–V2 pairs at 2.96 Å and all of the V1–V2 pairs at 2.97 Å", "energy_meV_per_magnetic_atom": -0.7}, {"order": "spins opposed in none of the V1–V2 pairs at 2.86 Å, half at 2.93 Å, all of the V2–V2 pairs at 2.96 Å and all of the V1–V2 pairs at 2.97 Å", "energy_meV_per_magnetic_atom": -0.2}, {"order": "parallel spins", "energy_meV_per_magnetic_atom": 0}, {"order": "the ground state's order (spins opposed in all of the V1–V2 pairs at 2.86 Å, half at 2.93 Å, all of the V2–V2 pairs at 2.96 Å and none of the V1–V2 pairs at 2.97 Å)", "energy_meV_per_magnetic_atom": 10.3}]}, "structure": {"cell": {"a": 10.148, "b": 5.897, "c": 10.09, "beta": 108.67}, "sites": [["Li", "4e", 0, 0.7445, 0.25], ["Zn", "8f", 0.0686, 0.25, 0.4397], ["V", "4c", 0.25, 0.25, 0], ["V", "8f", 0.2496, 0.4916, 0.2476], ["O", "8f", 0.1353, 0.2444, 0.1355], ["O", "8f", 0.1399, 0.0176, 0.8697], ["O", "8f", 0.1409, 0.2561, 0.6415], ["O", "8f", 0.1435, 0.4859, 0.8711]], "relaxed_in": "r²SCAN+U (U = 1 eV on V)", "starting_structure": "a calculated one from the Materials Project"}, "ground_state": {"method": "r²SCAN+U", "program": "dft", "energy_above_hull_meV_per_atom": 15}, "notes_on_the_results": {"notes": ["By their coarse meshes of k-points, the list's energies can be several meV off.", "The crystal's relaxation began in space group P1 with 28 atoms in the primitive cell, and ended within 0.03 Å of the higher symmetry of space group C2/c.", "The magnetic order is undecided, since the lowest states are too close to rank with confidence. One of them has a net moment of 4.0 μB per formula unit, and the values are for another. Spins are parallel out to 2.88 Å, and opposed in all of the V2–V2 pairs at 2.95 Å and in all of the V1–V2 pairs at 2.97 Å.", "This is the lowest state found from 59 collinear starts. The list's distances and energies, per V, are from rougher runs with fewer k-points, on one structure close to the final one. With the two compared states relaxed and with the full k-points, this state lies 0.8 meV per V below parallel spins. The order that is lowest in the list ends 0.6 meV per V above this one. The gap depends on the order: in r²SCAN+U and on the same k-points, another state, with a net moment of 4.0 μB per formula unit, has a gap that is 0.13 eV narrower. The list leaves out further states, from +8.7 up.", "This order ends lower than in the list, after a relaxation that shifts atoms by up to 0.11 Å.", "The electrons with a U may settle in several states, and this is the lowest that a search found in this cell."]}}